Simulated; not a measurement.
{"series": "ZrO2 with 1 X on cation sites and 1 anion vacancy, in a cell of 32 formula units, as a (001) film at -2% strain", "what_changes": "the element X", "about": "These values are gathered from the members' own records, and the series may have further members that aren't given here. A pair of members is compared in the methods that have both. The methods disagree on it if two put it in opposite orders, each by more than any stated margin, and it's otherwise too close to tell if one is within that margin. Signs are counted likewise. A percentage is null where the mean size is within the margin. Agreement between methods doesn't show that they're right.", "quantities": [{"quantity": "the monoclinic (P2₁/c) phase's energy over that of the polar phase in the film's named orientation, in meV per formula unit"}, {"quantity": "the tetragonal (P4₂/nmc) phase's energy over that of the polar phase in the film's named orientation, in meV per formula unit"}, {"quantity": "the best-oriented polar phase's energy over that of the polar phase in the film's named orientation, in meV per formula unit"}, {"quantity": "the polar phase's gap, in eV", "methods_and_checks": ["DFT, from structures that the learned potential PET-MAD proposed. Each semilocal functional has its own relaxations, and any other method is a single point on those of r²SCAN+rVV10. A film is a bulk cell, strained from its own composition's stress-free polar phase. The gap counts a defect's level. The nearest checks against measurements follow. The HSE06 gap, against a film of Hf0.5Zr0.5O2: 6% too high on 1 value (mark 10%). This met our marks."], "agreement": {"margin": 0.03, "all methods": {"on_each_pair's_order": {"agree": 11, "disagree": 0, "too_close_to_tell": 4}}, "r²SCAN against r²SCAN+rVV10": {"on_each_pair's_order": {"agree": 11, "disagree": 0, "too_close_to_tell": 4}, "mean_difference": 0.0517, "mean_absolute_difference_as_percent_of_the_mean_size": 1.3}, "PBEsol against r²SCAN+rVV10": {"on_each_pair's_order": {"agree": 11, "disagree": 0, "too_close_to_tell": 4}, "mean_difference": -0.445, "mean_absolute_difference_as_percent_of_the_mean_size": 11.0}, "LDA against r²SCAN+rVV10": {"on_each_pair's_order": {"agree": 11, "disagree": 0, "too_close_to_tell": 4}, "mean_difference": -0.457, "mean_absolute_difference_as_percent_of_the_mean_size": 11.3}, "HSE06 against r²SCAN+rVV10": {"on_each_pair's_order": {"agree": 11, "disagree": 0, "too_close_to_tell": 4}, "mean_difference": 1.14, "mean_absolute_difference_as_percent_of_the_mean_size": 28.1}}}, {"quantity": "the barrier to uniform reversal by the tetragonal structure, in meV per formula unit"}, {"quantity": "the barrier to uniform reversal across the cation planes, in meV per formula unit"}, {"quantity": "the barrier on the lowest free path found, in meV per formula unit"}, {"quantity": "the polarisation that reverses by the tetragonal structure, in μC/cm²", "methods_and_checks": ["DFT, from structures that the learned potential PET-MAD proposed. Each semilocal functional has its own relaxations, and any other method is a single point on those of r²SCAN+rVV10. A film is a bulk cell, strained from its own composition's stress-free polar phase. The nearest checks against measurements follow, for r²SCAN+rVV10. The polarisation by the tetragonal route, against spontaneous ones inferred from Y-doped HfO2 films: 12% off on 3 values (mark 20%). This met our marks. That polarisation, against √3 times the remanent one of (111) HfO2 films with Ce, Y or Zr: 2.1 times as large on 5 values (mark 20%); the changes are 46% off; 2 of 2 go the right way. This missed our marks. A remanent value counts only the part of a film that is polar and switches."], "agreement": {"margin": 0.3, "all methods": {"on_each_pair's_order": {"agree": 8, "disagree": 0, "too_close_to_tell": 2}}, "r²SCAN against r²SCAN+rVV10": {"on_each_pair's_order": {"agree": 8, "disagree": 0, "too_close_to_tell": 2}, "mean_difference": -1.36, "mean_absolute_difference_as_percent_of_the_mean_size": 2.5}, "PBEsol against r²SCAN+rVV10": {"on_each_pair's_order": {"agree": 8, "disagree": 0, "too_close_to_tell": 2}, "mean_difference": 0.3, "mean_absolute_difference_as_percent_of_the_mean_size": 0.6}, "LDA against r²SCAN+rVV10": {"on_each_pair's_order": {"agree": 4, "disagree": 0, "too_close_to_tell": 2}, "mean_difference": 0.725, "mean_absolute_difference_as_percent_of_the_mean_size": 1.3}}}, {"quantity": "the polarisation that reverses across the cation planes, in μC/cm²", "methods_and_checks": ["DFT, from structures that the learned potential PET-MAD proposed. Each semilocal functional has its own relaxations, and any other method is a single point on those of r²SCAN+rVV10. A film is a bulk cell, strained from its own composition's stress-free polar phase. The nearest checks against measurements follow, for r²SCAN+rVV10. The polarisation by the tetragonal route, against spontaneous ones inferred from Y-doped HfO2 films: 12% off on 3 values (mark 20%). This met our marks. That polarisation, against √3 times the remanent one of (111) HfO2 films with Ce, Y or Zr: 2.1 times as large on 5 values (mark 20%); the changes are 46% off; 2 of 2 go the right way. This missed our marks. A remanent value counts only the part of a film that is polar and switches."], "agreement": {"margin": 0.3, "all methods": {"on_each_pair's_order": {"agree": 12, "disagree": 0, "too_close_to_tell": 3}}, "r²SCAN against r²SCAN+rVV10": {"on_each_pair's_order": {"agree": 12, "disagree": 0, "too_close_to_tell": 3}, "mean_difference": 0.967, "mean_absolute_difference_as_percent_of_the_mean_size": 1.5}, "PBEsol against r²SCAN+rVV10": {"on_each_pair's_order": {"agree": 12, "disagree": 0, "too_close_to_tell": 3}, "mean_difference": 0.6, "mean_absolute_difference_as_percent_of_the_mean_size": 0.9}, "LDA against r²SCAN+rVV10": {"on_each_pair's_order": {"agree": 13, "disagree": 0, "too_close_to_tell": 2}, "mean_difference": 1.82, "mean_absolute_difference_as_percent_of_the_mean_size": 2.8}}}]}